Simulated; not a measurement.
{"formula": "SrCa3Sn12", "space_group": "P4/mmm", "property": "Bader charges", "method": {"name": "r²SCAN, with Bader's analysis of the density", "program": "our DFT code", "known_error": "In our tests on over 100 crystals, our DFT code's and VASP's mean charges of an element differed by 0.01 e in the median, and by about 0.3 e at most, in perchlorates, where our DFT code's match a calculation with all the electrons."}, "notes": ["A Bader charge is not an oxidation state: in a salt it's usually smaller, and in an alloy it also counts how the atoms share the space.", "Our own script averages the atoms' charges, and gives any maximum of the density on a bond between two like atoms of a non-metal or metalloid to those atoms.", "Electrons between the atoms, as in an electride, count as an atom's unless the density has a maximum there.", "The values leave out spin–orbit coupling.", "The remaining notes are on the crystal's structure and ground state.", "r²SCAN puts grey tin, the reference for Sn, about 0.1 eV per atom too far below white tin, the metal (against the real difference in Mehl et al., arXiv:2010.07168). So a metal's formation energy can be about 0.1 eV too high for each Sn atom, as our fit to measured intermetallics also finds, with a wide scatter. That changes its energy above the hull only where elemental Sn is a competing phase."], "values": {"mean_charges_e": {"Sr": 1.28, "Ca": 1.33, "Sn": -0.44}, "mean_basin_volumes_Å3": {"Sr": 18.6, "Ca": 14.5, "Sn": 30.9}}, "structure": {"cell": {"a": 4.766, "c": 19.052}, "sites": [["Sr", "1a", 0, 0, 0], ["Ca", "1b", 0, 0, 0.5], ["Ca", "2g", 0, 0, 0.2525], ["Sn", "1c", 0.5, 0.5, 0], ["Sn", "1d", 0.5, 0.5, 0.5], ["Sn", "2h", 0.5, 0.5, 0.2526], ["Sn", "4i", 0, 0.5, 0.1294], ["Sn", "4i", 0, 0.5, 0.3763]], "relaxed_in": "r²SCAN", "starting_structure": "a calculated one from the Alexandria database"}, "ground_state": {"method": "r²SCAN", "program": "our DFT code", "energy_above_hull_meV_per_atom": 61, "magnetic_order": "none"}, "run_times": {"this_property": ["Our DFT code, r²SCAN single point with Bader charges (16 atoms, 484 k-points): 22 s on 16 vCPUs (AMD EPYC)."]}}